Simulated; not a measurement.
{"formula": "KScNb6Cl18", "space_group": "R3", "property": "relaxed structure and formation energy", "method": {"name": "r²SCAN", "program": "dft", "known_error": "On oxides and halides in our tests, it missed measured formation enthalpies by 0.07 eV per atom and volumes by 1% on average. Its competing phases and elements may have used any of our builds. Put on one zero, their energies agreed within 0.13 meV per atom in nine of ten, but about one magnetic run in fifty ended in another state."}, "notes": ["A learned potential took the relaxation's first steps, and DFT finished it. No distortion of lower symmetry was looked for, except any that an order of spins or orbitals brings, so the crystal may be unstable against one.", "The hull is built from a list of measured and predicted phases of these elements, in the same method. Most of those were relaxed by a learned potential and then loosely by DFT, which in a few left the potential's cell as it was.", "In our tests the cohesive energies of 22 transition metals missed by 0.4 eV per atom on average, and a compound carries its elements' errors in proportion.", "A label such as Nb1 counts that element's sites, in the structure's order.", "The formation energy is relative to bcc K, hcp Sc (ferromagnetic in r²SCAN, unlike the real metal; the moments lower that metal by about 40 meV per Sc atom), bcc Nb and Cl₂ molecules.", "Our list of phases has no other structure of this formula, so none was compared.", "The gap of a halide in r²SCAN is typically 25 to 35% too narrow, by our tests."], "structure": {"cell": {"a": 9.293, "c": 25.204}, "sites": [["K", "3a", 0, 0, 0.0025], ["Sc", "3a", 0, 0, 0.2788], ["Nb", "9b", 0.0456, 0.1994, 0.8273], ["Nb", "9b", 0.1805, 0.7135, 0.3998], ["Cl", "9b", 0.0212, 0.2307, 0.223], ["Cl", "9b", 0.0482, 0.2498, 0.448], ["Cl", "9b", 0.0542, 0.2355, 0.669], ["Cl", "9b", 0.1246, 0.6918, 0.0044], ["Cl", "9b", 0.1319, 0.7139, 0.7791], ["Cl", "9b", 0.1518, 0.7203, 0.5582]], "relaxed_in": "r²SCAN", "before_relaxation": {"source": "a guess, made by putting other elements into another crystal's structure, and relaxing or resizing it with learned potentials", "space_group": "R3", "cell": {"a": 9.286, "c": 25.197}, "sites": [["K", "3a", 0, 0, 0], ["Sc", "3a", 0, 0, 0.2793], ["Nb", "9b", 0.0451, 0.1996, 0.8273], ["Nb", "9b", 0.1798, 0.7126, 0.3998], ["Cl", "9b", 0.0226, 0.2322, 0.2229], ["Cl", "9b", 0.0499, 0.2494, 0.4481], ["Cl", "9b", 0.053, 0.2348, 0.6687], ["Cl", "9b", 0.1248, 0.693, 0.0046], ["Cl", "9b", 0.1334, 0.7148, 0.7791], ["Cl", "9b", 0.1506, 0.7196, 0.5582]]}}, "values": {"formation_energy_eV_per_atom": -1.759, "energy_above_hull_meV_per_atom": 0, "cohesive_energy_eV_per_atom": 4.33, "band_gap_eV": 1.18, "gap_is_direct": true, "least_direct_gap_eV": 1.18, "density_g_per_cm3": 3.38, "volume_Å3_per_atom": 24.17, "magnetic_order": "none", "dimensions_of_bonding": 3, "is_polar": true, "nearest_neighbours_Å": {"Nb–Cl": 2.44, "Sc–Cl": 2.49, "K–Cl": 3.43}, "neighbours": {"K": "12 Cl at 3.43 to 3.59 Å [KCl₁₂ anticuboctahedron]", "Sc": "6 Cl (3 at 2.49 and 3 at 2.54 Å) [ScCl₆ octahedron]", "Nb1 and Nb2": "5 Cl at 2.44 to 2.70 Å and 4 Nb at 2.90 to 2.91 Å", "Cl1": "1 Sc at 2.49 Å and 1 Nb at 2.69 Å (Sc–Cl–Nb 137°)", "Cl2": "2 Nb at 2.44 and 2.45 Å (73° apart)", "Cl3, Cl5 and Cl6": "2 Nb at 2.45 to 2.47 Å (73° apart) and 1 K at 3.43 to 3.52 Å", "Cl4": "1 Sc at 2.54 Å, 1 Nb at 2.70 Å (Sc–Cl–Nb 136°) and 1 K at 3.59 Å"}, "lowest_mixture_of_other_formulas": [{"formula": "Nb3Cl7", "space_group": "Cmce", "share_of_atoms": 0.577, "formation_energy_eV_per_atom": -1.545, "structure_is_from": "the Materials Project"}, {"formula": "K2Nb3Cl9", "space_group": "C2/m", "share_of_atoms": 0.269, "formation_energy_eV_per_atom": -1.779, "structure_is_from": "the Materials Project"}, {"formula": "ScCl3", "space_group": "R-3", "share_of_atoms": 0.154, "formation_energy_eV_per_atom": -2.446, "structure_is_from": "the Materials Project"}], "energy_above_that_mixture_meV_per_atom": -13}, "notes_on_the_results": {"notes": ["Through its 6 Cl, Sc shares corners with 6 Nb. Through its 5 Cl, each Nb shares corners with 1 Sc and 4 Nb (Nb–Cl–Nb 73°). That count leaves out K.", "The relaxed crystal is itself among the listed phases, one built by analogy with a form of KYNb₆Cl₁₈.", "No lower state came from starting with parallel or opposed spins.", "The band gap is direct, at the zone-boundary point k = (0, 0, 1.5). The conduction bands are as low at a point near k = (0.29, −0.1, 0.67), to within 0.01 eV. Here k is in the reciprocal axes of the conventional cell."]}, "run_times": {"relaxation_and_ground_state": ["The learned potential PET-MAD, first guess at the structure, which DFT may not use (26 atoms): 9 s on 4 vCPUs (AMD EPYC).", "r²SCAN single point, 2 runs (26 atoms, 16 k-points): 15 s (light settings) and 37 s (spin-polarised) on 4 vCPUs (Intel Xeon).", "r²SCAN single point, 2 runs (26 atoms): 14 s (16 k-points, spin-polarised, light settings) and 21 s (4×4×4 k-mesh) on 16 vCPUs (Intel Xeon).", "r²SCAN relaxation (26 atoms, 16 k-points, 6 steps): 15 s on 16 vCPUs (Intel Xeon).", "r²SCAN single point with band energies, 2 runs (26 atoms, 16 k-points): 10 s (bands at 22 k-points) and 45 s (bands at 38 k-points) on 16 vCPUs.", "Together these used 32 vCPU-minutes."]}}